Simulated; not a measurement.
{"material": "amorphous Si₀.₈Zr₀.₂O₁.₄₅N₀.₃₆ on GaN", "family": "amorphous insulators on GaN and silicon carbide", "design": {"channel": "GaN", "host": "Si", "guest": "Zr", "share": 0.2, "nitrogen": 0.2}, "what": "band alignment of amorphous Si₀.₈Zr₀.₂O₁.₄₅N₀.₃₆ on GaN(0001)", "method": "The line-up is the mean of 10 stacks in r²SCAN, and the insulator's edges are the median of 6 vibrating cells in dielectric-dependent PBE0. All were quenched with the learned potential PET-MAD. The channel's edges are HSE06's, with spin–orbit coupling. The code is our DFT code, but for the channel's lattice and spin–orbit shift and the permittivity, which are VASP's. The interfaces are abrupt, with no interlayer. A stack has a gap if r²SCAN gives it over 0.3 eV at its one k-point. The others are averaged in, and the barriers are unsound if they are the majority. The optical permittivity is from r²SCAN in VASP.", "check_against_measurements": {"summary": "Barriers for holes were compared with 18 photoemission values from three groups, mostly of simple oxides on GaN. A change of insulator within one group's values was 0.63 eV off, against 1.03 eV for predicting no change, but among the metal oxides alone it was hardly better than predicting no change. Barriers for electrons failed the same check (1.6 eV off, no better than no change), and oxynitrides, the interface's own dipole and the other properties are unchecked.", "properties": {"barrier for holes": {"bar": "missed, with an error in a change of 0.63 eV, where 0.5 was allowed and predicting no change gives 1.03", "least_change_taken_as_resolved": "0.65 eV"}}, "failed": {"barrier for electrons": "an error in a change of 1.63 eV, against a bar of 0.50 and 1.60 for predicting no change"}}, "known_limit": "Against 12 measured cases on GaN and SiC, ten of this method's conduction edges were within about 0.8 eV, as often high as low. MgO's was about 3 eV too low, and that of an oxide of Al and Ti 1.5 eV too high. So a change in the barrier for electrons between insulators was no better than predicting none.", "caveats": ["By our own rule, a cell is partly crystallised if its cations' strongest Bragg peak is over half a perfect crystal's. Glassy ones have 0.15 to 0.4 of it, and some lie between.", "The hybrid's gaps of these glasses can miss those of real films by about 2 eV either way. Silica's is 9.9 eV against a measured 8.9 (Afanas'ev and Stesmans, 2000), and MgO's barriers on GaN are 2.3 eV for holes and 0.1 for electrons, against a measured 1.2 and 2.8 (Supardan and colleagues, 2019)."], "against_photoemission": "This very pair wasn't compared. In the check's SiO₂ on GaN, the barrier for holes is within 0.1 eV of the median of 2 series of measurements (whose values span 1.2 eV). Nitrogen moves the valence edge, and this design may miss by another amount.", "percent_of_stacks_with_a_gap": 100.0, "channel_gap_ev": 3.154, "values": {"electron_barrier_ev": 3.057, "hole_barrier_ev": 0.565, "insulator_gap_ev": 6.776, "density_g_cm3": 2.902, "optical_permittivity": 2.856}, "standard_errors_of_sampling": {"electron_barrier_ev": 0.223, "hole_barrier_ev": 0.233, "insulator_gap_ev": 0.238, "density_g_cm3": 0.07, "optical_permittivity": 0.043}, "partly_crystallised_but_counted_with_the_rest": {"stacks": "0 of 10", "cells_of_the_glass": "0 of 6"}, "definitions": "The barrier for holes is the channel's valence edge less the insulator's, and that for electrons is the insulator's conduction edge less the channel's. By our own rule, the glass's valence edge passes over one filled level for every 20 anions, which in oxides usually puts it 0.2 to 0.7 eV under the highest, and with nitrogen can put it further. Its conduction edge passes over up to as many empty levels that are spread over fewer than ten atoms.", "run_times": ["r²SCAN and HSE06 on the channel's crystal in our DFT code (4 atoms): 11 s on 16 vCPUs (Intel Xeon).", "melt, quench and vibrations of the glass with PET-MAD, 6 runs (113 atoms): 1,919 to 2,531 s each on 4 vCPUs (AMD EPYC).", "r²SCAN relaxation of the glass in our DFT code, 6 runs (113 atoms): 293 to 877 s each on 16 vCPUs (Intel Xeon).", "levels of the glass in our DFT code, once with HSE06 and twice with dielectric-dependent PBE0, 6 runs (113 atoms): 265 to 465 s each on 16 vCPUs (Intel Xeon).", "melt and quench of the insulator on the channel with PET-MAD, 10 runs (303 atoms): 1,390 to 2,240 s each on 16 vCPUs (AMD EPYC).", "r²SCAN relaxation of the stack in our DFT code, 10 runs (393 atoms): 470 to 1,534 s each on 16 vCPUs (Intel Xeon)."]}